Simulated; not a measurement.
{"formula": "CsRbSiSeS2", "space_group": "C2/m", "property": "relaxed structure and formation energy", "method": {"name": "r²SCAN+rVV10", "program": "dft"}, "notes": ["A learned potential took the relaxation's first steps, and DFT finished it. No distortion of lower symmetry was looked for, except any that an order of spins or orbitals brings, so the crystal may be unstable against one.", "The hull is built from a list of measured and predicted phases of these elements, in the same method. Most of those were relaxed by a learned potential and then loosely by DFT, which in a few left the potential's cell as it was.", "A label such as S1 counts that element's sites, in the structure's order.", "The formation energy is relative to bcc Cs, bcc Rb, diamond Si, trigonal Se and orthorhombic S₈.", "Our list of phases has no other structure of this formula, so none was compared.", "The gap in r²SCAN+rVV10 is typically 20 to 30% too narrow, by our tests."], "structure": {"cell": {"a": 13.778, "b": 7.08, "c": 9.968, "beta": 127.37}, "sites": [["Cs", "4i", 0.1979, 0, 0.8083], ["Rb", "4i", 0.4163, 0, 0.6492], ["Si", "4i", 0.1143, 0, 0.1795], ["Se", "4i", 0.2981, 0, 0.2388], ["S", "4g", 0, 0.2285, 0], ["S", "4i", 0.1133, 0, 0.3859]], "relaxed_in": "r²SCAN+rVV10", "before_relaxation": {"source": "a calculated one from the Open Quantum Materials Database", "space_group": "C2/m", "cell": {"a": 14.117, "b": 7.206, "c": 10.218, "beta": 127.62}, "sites": [["Cs", "4i", 0.1945, 0, 0.8067], ["Rb", "4i", 0.4131, 0, 0.6395], ["Si", "4i", 0.1124, 0, 0.1754], ["Se", "4i", 0.2936, 0, 0.2322], ["S", "4g", 0, 0.2261, 0], ["S", "4i", 0.1131, 0, 0.3796]]}}, "values": {"formation_energy_eV_per_atom": -1.28, "energy_above_hull_meV_per_atom": 5, "cohesive_energy_eV_per_atom": 3.83, "band_gap_eV": 3.0, "gap_is_direct": false, "least_direct_gap_eV": 3.11, "density_g_per_cm3": 3.35, "volume_Å3_per_atom": 32.2, "magnetic_order": "none", "dimensions_of_bonding": 3, "is_polar": false, "nearest_neighbours_Å": {"Si–S": 2.07, "Si–Se": 2.22, "Rb–S": 3.32, "Cs–S": 3.47}, "neighbours": {"Cs": "4 S (1 at 3.47, 1 at 3.62 and 2 at 3.87 Å) and 3 Se (2 at 3.58 and 1 at 3.62 Å) [distorted CsS₄Se₃ pentagonal bipyramid; 2 more S at 4.48 Å]", "Rb": "5 S (1 at 3.32, 2 at 3.52 and 2 at 3.56 Å) and 2 Se at 3.36 and 3.38 Å", "Si": "3 S (1 at 2.07 and 2 at 2.21 Å) and 1 Se at 2.22 Å [SiS₃Se tetrahedron, angles 94 to 115°]", "Se": "1 Si at 2.22 Å, 2 Rb at 3.36 and 3.38 Å and 3 Cs (2 at 3.58 and 1 at 3.62 Å)", "S1": "2 Si at 2.21 Å (86° apart), 2 Rb at 3.52 Å and 2 Cs at 3.87 Å", "S2": "1 Si at 2.07 Å, 3 Rb (1 at 3.32 and 2 at 3.56 Å) and 2 Cs at 3.47 and 3.62 Å"}, "shortest_distances_of_other_pairs_Å": {"Si–Si": 3.01, "Rb–Si": 3.95}, "lowest_mixture_of_other_formulas": [{"formula": "Rb2SiSeS2", "space_group": "C2/m", "share_of_atoms": 0.333, "formation_energy_eV_per_atom": -1.267, "structure_is_from": "OQMD"}, {"formula": "CsRbSiS3", "space_group": "C2/m", "share_of_atoms": 0.333, "formation_energy_eV_per_atom": -1.34, "structure_is_from": "OQMD"}, {"formula": "Cs2SiSe2S", "space_group": "C2/m", "share_of_atoms": 0.333, "formation_energy_eV_per_atom": -1.249, "structure_is_from": "OQMD"}], "energy_above_that_mixture_meV_per_atom": 5}, "notes_on_the_results": {"notes": ["Through its 1 Se and 3 S, Si shares an edge with 1 Si. That count leaves out Cs and Rb.", "No moments survive from a start with parallel spins.", "The band gap is indirect, from Γ to the zone-boundary point k = (1, 0, −0.5). The least direct gap lies at a point near k = (0.67, 0, −0.25). Here k is in the reciprocal axes of the conventional cell."], "on_the_method": {"known_error": "On compounds with a large volume per atom in our tests, it missed measured formation enthalpies by 0.06 eV per atom and volumes by 1.7% on average. Its competing phases and elements may have used any of our builds. Put on one zero, their energies agreed within 0.13 meV per atom in nine of ten, but about one magnetic run in fifty ended in another state."}}, "run_times": {"relaxation_and_ground_state": ["The learned potential PET-MAD, first guess at the structure, which DFT may not use (12 atoms): 8 s on 4 vCPUs (AMD EPYC).", "r²SCAN+rVV10 single point (12 atoms, 30 k-points, spin-polarised): 18 s on 4 vCPUs (Intel Xeon).", "r²SCAN+rVV10 single point (12 atoms, 108 k-points): 9 s on 16 vCPUs (Intel Xeon).", "r²SCAN+rVV10 relaxation (12 atoms, 30 k-points, 6 steps): 8 s on 16 vCPUs (AMD EPYC).", "r²SCAN+rVV10 single point with band energies (12 atoms, 30 k-points, bands at 62 k-points): 18 s on 16 vCPUs (Intel Xeon).", "r²SCAN+rVV10 single point with band energies (12 atoms, 30 k-points, bands at 21 k-points): 15 s on 4 vCPUs (Intel Xeon).", "Together these used 12 vCPU-minutes."]}}